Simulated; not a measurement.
{"formula": "Sr3Ga2Al4", "space_group": "P-6m2", "property": "plasma frequency and Fermi velocity", "method": {"name": "r²SCAN", "program": "The DFT code and BoltzTraP2 26.3.1", "known_error": "In our tests on 28 metals, its plasma frequencies missed the measured ones by 13% in the median and were mostly too high, most of all in the magnets Fe and FeSn, at 1.7 and 2.6 times the measured."}, "notes": ["BoltzTraP2 interpolated the bands from 8772 irreducible k-points. The sums over the Fermi surface are at 300 K, without spin–orbit coupling. The plasma frequency is Drude's, unscreened. All electrons are taken to have one mean free path λ, which isn't calculated. Correlations that make electrons heavier are left out.", "These are the figures of the magnetic order that is given, and can change much with that order."], "caution": "The crystal's structure or ground state is in some doubt; see the notes after the results.", "structure": {"cell": {"a": 4.459, "c": 28.496}, "sites": [["Sr", "2g", 0, 0, 0.0812], ["Sr", "2g", 0, 0, 0.2501], ["Sr", "2g", 0, 0, 0.4156], ["Ga", "1c", "1/3", "2/3", 0], ["Ga", "1e", "2/3", "1/3", 0], ["Ga", "2h", "1/3", "2/3", 0.3329], ["Al", "1d", "1/3", "2/3", 0.5], ["Al", "1f", "2/3", "1/3", 0.5], ["Al", "2h", "1/3", "2/3", 0.1655], ["Al", "2i", "2/3", "1/3", 0.1659], ["Al", "2i", "2/3", "1/3", 0.3328]], "relaxed_in": "r²SCAN", "starting_structure": "a calculated one from the Alexandria database"}, "values": {"plasma_frequency_eV": 2.19, "rms_fermi_velocity_1e5_m_per_s": 3.86, "resistivity_times_mean_free_path_1e-16_ohm_m2": 44.7, "lowest_plasma_frequency_eV": 1.13, "highest_plasma_frequency_eV": 2.56, "resistivity_times_mean_free_path_along_best_axis_1e-16_ohm_m2": 33.5, "resistivity_times_mean_free_path_along_worst_axis_1e-16_ohm_m2": 133, "spin_polarisation_of_current_percent": 16}, "ground_state": {"method": "r²SCAN", "program": "dft", "energy_above_hull_meV_per_atom": 20, "magnetic_order": "ferrimagnetic", "kind_of_order_is_decided_in_this_method": false}, "notes_on_the_results": {"notes": ["The plasma frequency is 2.56 eV in the ab plane and 1.13 along c, with a root mean square of 2.19.", "The resistivity times λ is 33.5 × 10⁻¹⁶ Ω m² in the ab plane and 133 along c, with a harmonic mean of 44.7.", "The mean plasma frequency is 1.67 eV for the majority spin and 1.42 eV for the minority spin, which add in squares. In these sums the two spins have 0.19 and 0.15 states per eV and atom, with root-mean-square velocities of 3.93 and 3.77 × 10⁵ m/s. With one relaxation time, the current's spin polarisation is 16%, in favour of the majority spin.", "The remaining notes are on the crystal's structure and ground state.", "The crystal's relaxation began in space group P3m1 with 18 atoms in the primitive cell, and ended within 0.03 Å of the higher symmetry of space group P-6m2.", "The magnetic order is undecided, since the lowest states are too close to rank with confidence. DFT often gives a metal weak moments that the real one lacks, so this one's may not be real."]}, "run_times": {"this_property": ["r²SCAN single point with band energies, 29 runs (18 atoms, 242 k-points, spin-polarised): from 36 s (bands at 54 k-points) to 5.2 min (bands at 675 k-points) on 16 vCPUs, summing to 66 min.", "BoltzTraP2, band interpolation and Boltzmann transport, 6 runs (18 atoms, 36 bands): from 5 s (27 irreducible k-points) to 71 s (2,555 irreducible k-points) on 4 vCPUs (AMD EPYC), summing to 2.1 min.", "BoltzTraP2, band interpolation and Boltzmann transport (18 atoms, 36 bands, 8,772 irreducible k-points): 5.8 min on 32 vCPUs (Intel Xeon).", "Together these used 21 vCPU-hours."]}}